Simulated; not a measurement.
{"formula": "HfS3", "space_group": "Cmcm", "property": "electric field gradients and quadrupole couplings", "method": {"name": "r²SCAN+rVV10", "program": "dft", "known_error": "In our tests on 74 crystals, 83 quadrupole couplings of various elements lay typically 10% from the measured ones, and within 25% four times in five, though small ones can be far off."}, "notes": ["The gradients are for atoms at rest. Vzz is the tensor's principal value of largest size. A coupling is the size of eQVzz/h, for the isotope's tabulated quadrupole moment Q (Stone, IAEA, INDC(NDS)-0833, 2021). A site's number counts its element's sites in the structure's order.", "Spin–orbit coupling is left out, which can move the gradients at and beside Hf. In our tests it moved some heavy elements' by next to nothing, and Bi's in Bi₂Se₃ by over half.", "The remaining notes are on the crystal's structure and ground state.", "The gap in r²SCAN+rVV10 is typically 20 to 30% too narrow, by our tests."], "caution": "The crystal's structure or ground state is in some doubt; see the notes after the results.", "values": {"sites": {"Hf": {"Vzz_1e21_V_per_m2": -2.52, "asymmetry": 0.27, "isotope": "177Hf", "quadrupole_coupling_size_MHz": 205, "highest_NQR_line_MHz": 43.6}, "S1": {"Vzz_1e21_V_per_m2": -1.87, "asymmetry": 0.55, "Vzz_axis": "along c", "isotope": "33S", "quadrupole_coupling_size_MHz": 3.13, "highest_NQR_line_MHz": 1.64}, "S2": {"Vzz_1e21_V_per_m2": 23.2, "asymmetry": 0.12, "Vzz_axis": "towards a neighbouring S", "isotope": "33S", "quadrupole_coupling_size_MHz": 38.9, "highest_NQR_line_MHz": 19.5}}}, "structure": {"cell": {"a": 5.1, "b": 18.193, "c": 3.596}, "sites": [["Hf", "4c", 0, 0.1742, 0.25], ["S", "4c", 0, 0.7239, 0.25], ["S", "8g", 0.2042, 0.9111, 0.25]], "relaxed_in": "r²SCAN+rVV10", "starting_structure": "a calculated one from the Alexandria database"}, "ground_state": {"method": "r²SCAN+rVV10", "program": "dft", "energy_above_hull_meV_per_atom": 8, "magnetic_order": "none"}, "notes_on_the_results": {"notes": ["By Löwdin's projections, S1's p orbital along the axis of Vzz holds 1.58 electrons, and the two across it 1.55 each on average; S2's p orbital along the axis of Vzz holds 1.05 electrons, and the two across it 1.62 each on average. These counts move charge from anions to cations, so they compare only between sites with like neighbours, and to about 0.03 electron. In our tests such counts followed large changes of a gradient, but not always those of about 10%.", "The remaining notes are on the crystal's structure and ground state.", "The crystal lies 8 meV per atom above another structure of this formula, one from the Materials Project in space group P2_1/m."]}, "run_times": {"this_property": ["r²SCAN+rVV10 single point with electric field gradients (8 atoms, 224 k-points): 12 s on 4 vCPUs (AMD EPYC).", "r²SCAN+rVV10 single point (8 atoms, 224 k-points): 23 s on 4 vCPUs (Intel Xeon).", "Together these used 2.3 vCPU-minutes."]}}